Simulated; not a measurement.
{"formula": "Cd3O2S", "space_group": "Cc", "property": "refractive index and optical absorption", "method": {"name": "r²SCAN by independent particles, moved to HSE06's gap, without excitons, local fields, phonons or spin–orbit coupling", "program": "dft", "known_error": "In our tests on 54 crystals with direct gaps over 1.2 eV, it missed the refractive index measured below the gap by 3% on average, while Abbe numbers were about a quarter too high, and absorption near the edge was often only half the measured."}, "notes": ["The onsets share the error of HSE06's gap. In our tests on 150 semiconductors to which it gave 1 to 4 eV, HSE06 missed the measured gap by 0.3 eV on average, and was up to about 1 eV too narrow in ionic ones.", "The remaining notes are on the crystal's structure and ground state.", "The gap of an oxide of Zn, Cd, In or tetravalent Sn in r²SCAN is often half the real one."], "caution": "Some of these results are doubtful; see the notes after them.", "structure": {"cell": {"a": 6.493, "b": 11.371, "c": 6.449, "beta": 108.76}, "sites": [["Cd", "4a", 0, 0.0804, 0], ["Cd", "4a", 0.0561, 0.2263, 0.5059], ["Cd", "4a", 0.0568, 0.3956, 0.0427], ["O", "4a", 0.4116, 0.2587, 0.6427], ["O", "4a", 0.4101, 0.4185, 0.1387], ["S", "4a", 0.4112, 0.0903, 0.1324]], "relaxed_in": "r²SCAN", "starting_structure": "a calculated one from the Alexandria database"}, "values": {"refractive_index_at_long_wavelengths": 2.36, "electronic_permittivity": 5.55, "refractive_index_at_589_nm": 2.33, "refractive_index_at_589_nm_by_polarisation": {"along c": 2.27, "perpendicular to the bc plane": 2.36, "along b": 2.37}, "birefringence_at_long_wavelengths": 0.025, "birefringence_at_589_nm": 0.104, "abbe_number": null, "onset_of_direct_absorption_at_1_per_μm_eV": 1.19, "onset_above_band_gap_eV": 0.04, "onset_of_direct_absorption_at_10_per_μm_eV": 2.21, "direct_absorption_at_589_nm_per_μm": 9.5, "efficiency_of_an_ideal_solar_cell_0.5_μm_thick_by_direct_absorption_percent": 31.7}, "ground_state": {"method": "r²SCAN", "program": "dft", "energy_above_hull_meV_per_atom": 88, "magnetic_order": "none"}, "notes_on_the_results": {"notes": ["Every transition is moved up by 0.72 eV, which makes the least direct gap 1.14 eV, as in HSE06. That is also its band gap.", "The transition across r²SCAN's least direct gap, at Γ, is allowed: its Kane energy 2|p|²/m is 1.70 eV, as a mean over polarisations. Another strong transition lies only 0.12 eV higher, and isn't counted.", "Some polarisation reaches 1 per μm at 1.14 eV, and at 1.28 eV all of them do, a spread of 0.14 eV. The first polarisation lies at 5° from c and the last along b, 90° apart.", "Up to 8 eV, the mean ε₂, smoothed, has a peak of 3.3 at 5.2 eV.", "Light of 589 nm lies above the direct gap, so the index there is the real part of a complex one, which we haven't tested and which can change fast with the wavelength. The mean index doesn't rise from 656 nm to 486, where it is 2.39 and 2.26, so it has no Abbe number.", "Sunlight (AM1.5G) offers 42.8 mA/cm² above the band gap of 1.14 eV, of which a film 500 nm thick on a mirror, with no reflection at its front, absorbs 40.6. With only the radiative loss of a perfect absorber with that gap, a film's efficiency would be 31.7%. That is as uncertain as the absorption near the edge.", "The shift exceeds the gap that it corrects, so the strength of the absorption near the edge is uncertain."]}, "run_times": {"this_property": ["HSE06 single point with band energies (12 atoms, 80 k-points, bands at 1 k-point): 52 s on 16 vCPUs (AMD EPYC).", "r²SCAN single point with independent-particle optics, 2 runs (12 atoms, 160 k-points): 41 s (1 k-point for the optics, 15 empty bands) and 18 min (45 empty bands) on 4 vCPUs (AMD EPYC).", "Together these used 88 vCPU-minutes."]}}